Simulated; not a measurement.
{"material": "amorphous Ge₂₅As₁₆Si₁₃Se₄₆", "family": "chalcogenide glasses", "design": {"Ge": 25, "As": 16, "Sb": 0, "Si": 13, "Ga": 0, "chalcogens": {"Se": 100}}, "nominal_atomic_percent": {"Ge": 25, "As": 16, "Si": 13, "Se": 46.0}, "method": "A learned potential (a NEP fitted to r²SCAN-D3) cooled 16 melts of about 400 atoms from 1400 K at 0.5 K/ps in LAMMPS. The melts were cooled under 0.1 GPa, which was then released. The densities and neighbours are the potential's, at 300 K, over the 16 that stayed amorphous. The mean coordination counts an atom's neighbours, which lie within 1.18 times the sum of the covalent radii. The neighbours are counted in the same way. The rest are means over small cells, which the potential quenched faster. r²SCAN-D3 in the DFT code relaxed the atoms without spin, in a cell whose volume the potential had set, and HSE06 was run on the result. A gap lies between a cell's highest filled and lowest empty levels at Γ. The gap without tail states leaves about four orbitals per hundred atoms out of each band. The formation energy is from the elements' crystals, with no correction. The quench is many orders of magnitude faster than any real melt's, and the glass has no hydrogen or pores, so a deposited film may be denser or lighter. This composition may crystallise or unmix when it is really melted. In tests r²SCAN-D3 lowered the potential's resting cells by 20 to 75 meV/atom, so the potential's structures are approximate.", "check_against_measurements": {"summary": "This method's density was compared with 44 bulk chalcogenide glasses. It was 5% low on average and 12% low at worst, and a change between any two was off by 4.4% (root mean square). Between like glasses of one series it did no better than keeping the volume of an atom constant. The error follows the composition, for a reason that is unchecked. Ge–As–Se glasses with at most 25% Ge and at least 60% Se were 6 to 10% too light and GeS₂ 12%, while selenides with 33 to 40% Ge were within 2%, glasses with Ga within about 3%, and tellurides 0 to 5% too light. The number density is the same quantity over the known mean mass, so it has the same errors. No deposited film was compared, and nor was any gap, formation energy or coordination number.", "properties": {"density": {"bar": "met", "least_change_taken_as_resolved": "13%"}, "number density": {"bar": "met", "least_change_taken_as_resolved": "13%"}}}, "density_g_per_cm3": {"mean": 4.101, "standard_error": 0.013}, "atoms_per_nm3": {"mean": 35.218, "standard_error": 0.112}, "mean_coordination": {"mean": 2.914, "standard_error": 0.006}, "formation_energy_ev_per_atom": {"mean": -0.154, "standard_error": 0.004}, "r2scan_gap_ev": {"mean": 0.84, "standard_error": 0.085}, "r2scan_gap_without_tail_states_ev": {"mean": 1.543, "standard_error": 0.054}, "hse06_gap_ev": {"mean": 1.193, "standard_error": 0.093}, "hse06_gap_without_tail_states_ev": {"mean": 1.966, "standard_error": 0.062}, "each_glass_density_g_per_cm3": [4.079, 4.135, 4.085, 4.029, 4.08, 4.134, 4.154, 4.193, 4.108, 4.066, 4.126, 4.032, 4.064, 4.102, 4.033, 4.193], "neighbours": {"As": {"As": {"number": 1.16, "distance_angstrom": 2.49}, "Ge": {"number": 1.223, "distance_angstrom": 2.509}, "Si": {"number": 0.463, "distance_angstrom": 2.394}, "Se": {"number": 0.25, "distance_angstrom": 2.443}}, "Ge": {"As": {"number": 0.782, "distance_angstrom": 2.509}, "Ge": {"number": 0.767, "distance_angstrom": 2.538}, "Si": {"number": 0.041, "distance_angstrom": 2.43}, "Se": {"number": 2.065, "distance_angstrom": 2.472}}, "Si": {"As": {"number": 0.57, "distance_angstrom": 2.394}, "Ge": {"number": 0.079, "distance_angstrom": 2.43}, "Si": {"number": 0.058, "distance_angstrom": 2.364}, "Se": {"number": 3.293, "distance_angstrom": 2.295}}, "Se": {"As": {"number": 0.087, "distance_angstrom": 2.443}, "Ge": {"number": 1.122, "distance_angstrom": 2.472}, "Si": {"number": 0.931, "distance_angstrom": 2.295}}}, "small_cells": {"asked": 6, "relaxed": 6, "with_hse06": 6, "whose_relaxation_ended_early": 0, "with_crystalline_order": 0}, "run_times": ["a learned potential's quench at 0.5 K/ps in LAMMPS, 4 melts to a run, 4 runs (400 atoms): 5,300 to 5,446 s each on 4 vCPUs (AMD EPYC).", "a learned potential's quench of 6 small cells in LAMMPS (78 atoms): 207 s on 4 vCPUs (AMD EPYC).", "r²SCAN-D3 relaxation, 6 runs (76 to 83 atoms): 64 to 1,057 s each on 16 vCPUs (AMD EPYC, Intel Xeon).", "r²SCAN-D3 single point, 6 runs (76 to 83 atoms): 10 to 14 s each on 16 vCPUs (AMD EPYC).", "HSE06 single point, 6 runs (76 to 83 atoms): 29 to 66 s each on 16 vCPUs (AMD EPYC, Intel Xeon)."]}